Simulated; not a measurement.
{"series": "Co in place of Al at the grain boundaries of IrAl (CsCl type)", "what_changes": "the boundary", "about": "These values are gathered from the members' own records, and the series may have further members that aren't given here. A pair of members is compared in the methods that have both. The methods disagree on it if two put it in opposite orders, each by more than any stated margin, and it's otherwise too close to tell if one is within that margin. Signs are counted likewise. A percentage is null where the mean size is within the margin. Agreement between methods doesn't show that they're right.", "quantities": [{"quantity": "segregation energy, in eV: the guest's lowest form at the boundary less its lowest in the bulk, so negative where it's bound", "methods_and_checks": ["r²SCAN relaxations, from a learned potential's search, with the other methods as single points on those structures, scaled to their own lattices. They're at 0 K, with one guest in a small periodic cell. A guest is kept to its named sort of site, in the bulk too, though it may prefer another. In our tests on 6 cases in conducting compounds, twice the area moved the lowest segregation energy by 0.03 eV on average (3% of the mean size, and at most 0.05 eV), and the change in the work of separation by 0.02 eV on average (2% of the mean size, and at most 0.03 eV). Harder searches on other potentials found a form over 0.05 eV lower, in the bulk or at the boundary, in 1 of 20 random cases, and on the faces in 1 of 20. The wider cells were of NiAl, RuAl and TiN, the searches were in those, ZrN and TaN, and neither had a silicide or an antisite. Too few measurements could be compared to pass or fail our segregation energies in conducting compounds. Against the only one, a loosely measured free energy in NiAl, r²SCAN bound the guest too strongly, by 438% of the measured size."], "members": [{"member": "Σ3 (112)[1-10] symmetric tilt boundary", "r²SCAN": -0.12, "PBEsol": -0.17, "RPBE": -0.13}, {"member": "Σ5 (310)[001] symmetric tilt boundary", "r²SCAN": -0.09, "PBEsol": -0.17, "RPBE": -0.12}, {"member": "Σ3 (111)[1-10] symmetric tilt boundary", "r²SCAN": 0.4, "PBEsol": 0.42, "RPBE": 0.31}], "agreement": {"margin": 0.05, "PBEsol against r²SCAN": {"on_each_member's_sign": {"agree": 3, "disagree": 0}, "on_each_pair's_order": {"agree": 2, "disagree": 0, "too_close_to_tell": 1}, "mean_difference": -0.0367, "mean_absolute_difference_as_percent_of_the_mean_size": 24.6, "mean_absolute_difference_in_changes_between_members_as_percent_of_their_mean_size": 19.2}, "RPBE against r²SCAN": {"on_each_member's_sign": {"agree": 3, "disagree": 0}, "on_each_pair's_order": {"agree": 2, "disagree": 0, "too_close_to_tell": 1}, "mean_difference": -0.0433, "mean_absolute_difference_as_percent_of_the_mean_size": 21.3, "mean_absolute_difference_in_changes_between_members_as_percent_of_their_mean_size": 15.4}}}, {"quantity": "change in the ideal work of separation, in eV for each guest, when the boundary is parted into two free faces, with the guest in its lowest form on or just under either face", "methods_and_checks": ["r²SCAN relaxations, from a learned potential's search, with the other methods as single points on those structures, scaled to their own lattices. They're at 0 K, with one guest in a small periodic cell. A guest is kept to its named sort of site, in the bulk too, though it may prefer another. In our tests on 6 cases in conducting compounds, twice the area moved the lowest segregation energy by 0.03 eV on average (3% of the mean size, and at most 0.05 eV), and the change in the work of separation by 0.02 eV on average (2% of the mean size, and at most 0.03 eV). Harder searches on other potentials found a form over 0.05 eV lower, in the bulk or at the boundary, in 1 of 20 random cases, and on the faces in 1 of 20. The wider cells were of NiAl, RuAl and TiN, the searches were in those, ZrN and TaN, and neither had a silicide or an antisite. Too few measurements could be compared to pass or fail our changes to cohesion in conducting compounds. r²SCAN had the right sign for 0 of 2 guests that mechanical tests find to strengthen NiAl's boundaries, or for 2 of 2 with the guest left where the cut finds it. No other compound was checked."], "members": [{"member": "Σ3 (112)[1-10] symmetric tilt boundary", "r²SCAN": 0.51, "PBEsol": 0.47, "RPBE": 0.45}, {"member": "Σ5 (310)[001] symmetric tilt boundary", "r²SCAN": 0.57, "PBEsol": 0.8, "RPBE": 0.48}, {"member": "Σ3 (111)[1-10] symmetric tilt boundary", "note": "So its faces are metastable, and the value of a guest that disturbs them is unsure by up to about 0.3 eV.", "r²SCAN": 0.01, "PBEsol": -0.18, "RPBE": -0.03}], "agreement": {"margin": 0.05, "PBEsol against r²SCAN": {"on_each_member's_sign": {"agree": 2, "disagree": 0, "too_close_to_tell": 1}, "on_each_pair's_order": {"agree": 3, "disagree": 0}, "mean_difference": 0.0, "mean_absolute_difference_as_percent_of_the_mean_size": 42.2, "mean_absolute_difference_in_changes_between_members_as_percent_of_their_mean_size": 75.0}, "RPBE against r²SCAN": {"on_each_member's_sign": {"agree": 2, "disagree": 0, "too_close_to_tell": 1}, "on_each_pair's_order": {"agree": 2, "disagree": 0, "too_close_to_tell": 1}, "mean_difference": -0.0633, "mean_absolute_difference_as_percent_of_the_mean_size": 17.4, "mean_absolute_difference_in_changes_between_members_as_percent_of_their_mean_size": 8.9}}}]}